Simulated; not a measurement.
{"title": "PH₃(g) → PH₂* + H*, at two neighbouring rebonded atoms at a step's foot (bare Si and bare Si) on otherwise H-covered Si(001)-2×1 with rebonded SB steps", "sort": "dissociative adsorption", "process": "epitaxy on Si from the vapour, or its doping, pretreatment or contamination", "equation": "PH₃(g) → PH₂* + H*", "surface": "H-covered Si(001)-2×1 with rebonded SB steps: a strip of the top layer, three dimers long, that repeats every eight surface spacings. The steps cross its dimer rows, and the lower terrace's first atoms are bonded to their edges. Each dangling bond bears H, except at the reacting site. The site is two neighbouring rebonded atoms at a step's foot (Si and Si), which are bare. What it costs to uncover a site isn't counted. In the equation, * marks a group on the surface.", "molecules": ["phosphine"], "series": [{"series": "dissociative adsorption, as the face changes (reaction: PH₃(g) → PH₂* + H*; crystal: Si; cover of the other sites: H)", "what_changes": "the face", "here": "(001)-2×1 with rebonded SB steps, at two neighbouring rebonded atoms at a step's foot (bare Si and bare Si)"}, {"series": "dissociative adsorption, as the reaction changes (crystal: Si; face: (001)-2×1 with rebonded SB steps; cover of the other sites: H; at two neighbouring rebonded atoms at a step's foot (bare Si and bare Si))", "what_changes": "the reaction", "here": "PH₃(g) → PH₂* + H*"}, {"series": "dissociative adsorption, as the cover of the other sites changes (reaction: PH₃(g) → PH₂* + H*; crystal: Si; face: (001)-2×1 with rebonded SB steps; at two neighbouring rebonded atoms at a step's foot (bare Si and bare Si))", "what_changes": "the cover of the other sites", "here": "H"}, {"series": "dissociative adsorption, as the site changes (reaction: PH₃(g) → PH₂* + H*; crystal: Si; face: (001)-2×1 with rebonded SB steps; cover of the other sites: H)", "what_changes": "the site", "here": "at two neighbouring rebonded atoms at a step's foot (bare Si and bare Si)"}, {"series": "dissociative adsorption, as the site's atoms change (reaction: PH₃(g) → PH₂* + H*; crystal: Si; face: (001)-2×1 with rebonded SB steps; cover of the other sites: H; site: two neighbouring rebonded atoms at a step's foot)", "what_changes": "the site's atoms", "here": "at two neighbouring rebonded atoms at a step's foot (bare Si and bare Si)"}], "method": {"slab": "The slab has 7 atomic layers, and was built at the bulk's r²SCAN+rVV10 lattice constants. Its lowest two layers are held, as is the underside's ending of H. The top's reconstruction and cover were chosen, and weren't tested against others. For this record DFT relaxed all but the 128 held atoms of the slab's 294 (Si₂₀₄H₉₀), in a periodic cell of 15.37 by 30.75 Å at 90° (4.73 nm²) that is 25 Å high.", "dft": "Plane-wave PAW DFT in our DFT code, with a cutoff of 510 eV (around which the plane waves fade out), the single k-point (0.25, 0.25), Gaussian smearing of 0.02 eV and a dipole correction. Each gas is one molecule in a box, at the same cutoff. Structures were converged on r²SCAN+rVV10's own forces, to 0.03 eV/Å unless a doubt says otherwise, by our optimiser, in which a learned potential only chooses the next point. Each energy is then a single point with a search for lower electronic states, magnetic ones included. The values in HSE06-D3(BJ), rev-vdW-DF2 and RPBE are such single points on r²SCAN+rVV10's structures, and not those methods' own minima or saddles. RPBE has no dispersion term, so can put a state that dispersion binds, as it does a large adsorbed molecule, far too high.", "search": "Paths were searched with the potential PET-MAD (PET-MAD-S 1.6, learned from r²SCAN without spin), with D3(BJ) added. From 2 choices of reacting atoms it relaxed 100 poses with the bonds half made, tried to climb from 7 of them to saddles, and drove the bonds from 10 other starts, and found 8 paths, repeats included. 2 of the lowest paths were then tried in DFT. The record gives one that runs downhill from the gas if there is one, and otherwise the lowest, preferring those without side reactions. Each saddle has a negative curvature in DFT, and was followed down on both sides. A lower path, or another reaction altogether, may exist. Any barrier between the gas and the path's start wasn't searched for in DFT.", "zero_point_terms": "They are harmonic, from the vibrations of 11 atoms at and around the reacting bonds, with all the others held. Each is for r²SCAN+rVV10's own states, and needn't suit a method whose value is between others."}, "known_errors": ["This sort of step missed our check against measurements. Against 3 measured activation energies of hydrides' and HCl's sticking on Si(001) and Ge(001), with zero-point terms added and the lowest of our mechanisms for each, r²SCAN+rVV10 was off by 0.33 eV on average (98% of their mean size), and too low in each. On the same structures the error was 0.26 eV (77%) in HSE06-D3(BJ), 0.21 eV (62%) in rev-vdW-DF2, 0.19 eV (57%) in RPBE. An apparent activation energy of sticking is only a rough measure of the saddle's energy from the gas.", "In 94 random steps of this kind, a second search with two to four times the tries found a path more than 0.1 eV lower, or one with no barrier, in 6, where barriers averaged 1.0 eV. Six slower ones hadn't ended, and neither search can find a mechanism that wasn't among its routes.", "On our structures, mostly of non-metals, VASP's single points repeated 133 of r²SCAN+rVV10's barriers to 0.008 eV on average (1% of their mean size), and 159 reaction energies to 0.012 eV (1%). A finer k-mesh moved such values by under 0.01 eV on average (under 1%), and by 0.17 eV at most.", "Energies are electronic ones, extrapolated to no smearing, with no zero-point, thermal or entropy terms and no spin–orbit coupling. They hold for this slab and coverage, and the slab's size wasn't varied for this case."], "reacting_bonds": {"site_and_mechanism": "PH₂ goes to a surface Si atom and H to the other", "bonds_to_form": ["P295–Si24", "H296–Si23"], "bonds_to_break": ["P295–H296"]}, "outcome": "One saddle was found on the path.", "values": [{"quantity": "barrier", "definition": "The energy of the saddle less that of the path's start.", "eV": {"r²SCAN+rVV10": 0.04, "HSE06-D3(BJ)": 0.06, "rev-vdW-DF2": 0.06, "RPBE": 0.06}, "agreement": "The slab's 3 methods with dispersion span 0.02 eV.", "zero_point_term_to_add_eV": {"r²SCAN+rVV10": -0.07}}, {"quantity": "saddle's energy from the gas", "definition": "The energy of the saddle less that of the reactants apart. It's negative where the saddle lies below the gas's level.", "eV": {"r²SCAN+rVV10": -0.92, "HSE06-D3(BJ)": -1.07, "rev-vdW-DF2": -1.0, "RPBE": -0.57}, "agreement": "The slab's 3 methods with dispersion agree on the sign, and span 0.15 eV, or 16% of r²SCAN+rVV10's value. RPBE, without dispersion, has the same sign as r²SCAN+rVV10.", "zero_point_term_to_add_eV": {"r²SCAN+rVV10": 0.01}}, {"quantity": "reverse barrier", "definition": "The energy of the saddle less that of the path's end.", "eV": {"r²SCAN+rVV10": 1.67, "HSE06-D3(BJ)": 1.62, "rev-vdW-DF2": 1.56, "RPBE": 1.6}, "agreement": "The slab's 3 methods with dispersion span 0.11 eV, or 7% of r²SCAN+rVV10's value.", "zero_point_term_to_add_eV": {"r²SCAN+rVV10": -0.05}}, {"quantity": "adsorption energy", "definition": "The energy of the path's start less that of the reactants apart. It's negative where the gas binds. In that state Si24–P295 formed already, though none of the step's bonds has parted. Only places near the reacting sites were searched.", "eV": {"r²SCAN+rVV10": -0.96, "HSE06-D3(BJ)": -1.12, "rev-vdW-DF2": -1.06, "RPBE": -0.63}, "agreement": "The slab's 3 methods with dispersion agree on the sign, and span 0.16 eV, or 17% of r²SCAN+rVV10's value. RPBE, without dispersion, has the same sign as r²SCAN+rVV10.", "zero_point_term_to_add_eV": {"r²SCAN+rVV10": 0.08}}, {"quantity": "reaction energy", "definition": "The energy of the path's end less that of the reactants apart. It's negative where the step releases energy. The product is the minimum in which this path ends, and may not be the lowest.", "eV": {"r²SCAN+rVV10": -2.59, "HSE06-D3(BJ)": -2.68, "rev-vdW-DF2": -2.56, "RPBE": -2.18}, "agreement": "The slab's 3 methods with dispersion agree on the sign, and span 0.12 eV, or 5% of r²SCAN+rVV10's value. RPBE, without dispersion, has the same sign as r²SCAN+rVV10.", "zero_point_term_to_add_eV": {"r²SCAN+rVV10": 0.06}}], "rate_constants": {"about": "log₁₀ of rates in s⁻¹ over one saddle at one site, by harmonic transition-state theory. Each takes its method's energies, and r²SCAN+rVV10's quantum vibrations of the atoms that the zero-point terms cover, with those under 50 cm⁻¹ raised to that. The spread is that of the methods with dispersion. It isn't the whole error, since tunnelling, other paths, anharmonic motion and the other atoms' entropy are left out. None is given where a barrier is too low for the theory, or from a molecule that the method binds by under 3kT. They haven't been checked against measurements, and aren't rates of growth or etching.", "tables": [{"of": "Backwards from the path's end over the saddle.", "rates": [{"celsius": 400, "log10_per_second": {"r²SCAN+rVV10": 0.3, "HSE06-D3(BJ)": 0.7, "rev-vdW-DF2": 1.1, "RPBE": 0.8}, "spread_in_decades": 0.8}, {"celsius": 600, "log10_per_second": {"r²SCAN+rVV10": 3.1, "HSE06-D3(BJ)": 3.4, "rev-vdW-DF2": 3.8, "RPBE": 3.5}, "spread_in_decades": 0.7}, {"celsius": 800, "log10_per_second": {"r²SCAN+rVV10": 4.9, "HSE06-D3(BJ)": 5.1, "rev-vdW-DF2": 5.4, "RPBE": 5.2}, "spread_in_decades": 0.5}, {"celsius": 1000, "log10_per_second": {"r²SCAN+rVV10": 6.1, "HSE06-D3(BJ)": 6.3, "rev-vdW-DF2": 6.6, "RPBE": 6.4}, "spread_in_decades": 0.5}]}]}, "notes": ["In the potential, 7 of the 8 paths that were found reached the product with no saddle."], "states": {"about": "All of these are r²SCAN+rVV10's, unless a key names another method. An atom's number is its place in the cell, and a bonded neighbour is any atom within about 1.3 times the sum of the covalent radii, which at a saddle can be a mere contact. Energies count from the surface before the step, with any arriving gas far away. An imaginary wavenumber is from DFT's curvature along a direction that the optimiser's model gave, so its size is a lower limit. Stiff vibrations are the harmonic ones above 1300 cm⁻¹, of the atoms around the reacting bonds alone. Bader's charges are left out where their basins were doubtful, and on a slab with covalent bonds between like atoms, where their signs can mislead. Löwdin's are on another scale, and are too positive by the electrons that their orbitals miss, as their mean shows. Atoms' moments are Hirshfeld's. A slab's gap and edges are those of the whole thin slab at its k-points, surface states and underside included, so they aren't the material's own. Those points omit Γ, so they can overstate even the slab's gap, and serve only to compare states. Where a molecule has no bound empty level, its LUMO is a state of its box. The dipole is the whole cell's, and is positive where its positive end is on top.", "in_order": [{"state": "the surface before the step", "is": "a minimum", "bonded_neighbours_Å": {"Si23": "Si55 2.37, Si54 2.38, Si27 2.50", "Si24": "Si55 2.37, Si56 2.38, Si28 2.50"}, "loewdin_charges_e": {"Si23": 0.04, "Si24": 0.04, "mean of all atoms": 0.04}, "moments_muB": {"cell": 0.0, "Si24": -0.59, "Si23": 0.59}, "gap_eV": {"r²SCAN+rVV10": 1.2, "HSE06-D3(BJ)": 1.56}, "band_edges_from_the_vacuum_eV": {"r²SCAN+rVV10": {"highest_filled": -5.09, "lowest_empty": -3.89}, "HSE06-D3(BJ)": {"highest_filled": -5.27, "lowest_empty": -3.71}}, "dipole_e_Å": 0.45}, {"state": "the arriving gas", "is": "a molecule of PH₃", "lengths_Å": {"P295–H296": 1.42}, "stiff_vibrations_per_cm": [2395, 2403, 2405], "bonded_neighbours_Å": {"P295": "H296 1.42, H297 1.42, H298 1.42", "H296": "P295 1.42"}, "loewdin_charges_e": {"P295": 0.06, "H296": 0.04, "mean of all atoms": 0.05}, "homo_lumo_gap_eV": {"r²SCAN+rVV10": 6.77, "HSE06-D3(BJ)": 6.92}}, {"state": "the path's start", "is": "a minimum", "energy_eV": -0.96, "lengths_Å": {"P295–Si24": 2.28, "H296–Si23": 2.93, "P295–H296": 1.42}, "stiff_vibrations_per_cm": [2350, 2446, 2460], "bonded_neighbours_Å": {"Si23": "Si55 2.42, Si54 2.44, Si27 2.59", "Si24": "P295 2.28, Si56 2.39, Si55 2.40, Si28 2.51", "P295": "H297 1.41, H298 1.41, H296 1.42, Si24 2.28", "H296": "P295 1.42"}, "loewdin_charges_e": {"Si23": -0.26, "Si24": 0.1, "P295": 0.47, "H296": 0.09, "mean of all atoms": 0.04}, "gap_eV": {"r²SCAN+rVV10": 0.93, "HSE06-D3(BJ)": 1.32}, "dipole_e_Å": 0.91}, {"state": "the saddle", "is": "a saddle", "energy_eV": -0.92, "lengths_Å": {"P295–Si24": 2.26, "H296–Si23": 2.13, "P295–H296": 1.54}, "angles_deg": {"H296–P295–Si24": 101, "P295–H296–Si23": 142}, "imaginary_wavenumber_per_cm": 227, "stiff_vibrations_per_cm": [1350, 2435, 2462], "bonded_neighbours_Å": {"Si23": "Si55 2.42, Si54 2.44, Si27 2.57", "Si24": "P295 2.26, Si56 2.39, Si55 2.41, Si28 2.50", "P295": "H298 1.41, H297 1.41, H296 1.54, Si24 2.26", "H296": "P295 1.54"}, "loewdin_charges_e": {"Si23": -0.2, "Si24": 0.11, "P295": 0.36, "H296": 0.04, "mean of all atoms": 0.04}, "gap_eV": {"r²SCAN+rVV10": 1.06, "HSE06-D3(BJ)": 1.44}, "dipole_e_Å": 0.82}, {"state": "the path's end", "is": "a minimum", "energy_eV": -2.59, "lengths_Å": {"P295–Si24": 2.27, "H296–Si23": 1.49, "P295–H296": 3.64}, "stiff_vibrations_per_cm": [2164, 2356, 2368], "bonded_neighbours_Å": {"Si23": "H296 1.49, Si55 2.39, Si54 2.40, Si27 2.50", "Si24": "P295 2.27, Si55 2.39, Si56 2.40, Si28 2.51", "P295": "H297 1.42, H298 1.42, Si24 2.27", "H296": "Si23 1.49"}, "loewdin_charges_e": {"Si23": 0.17, "Si24": 0.16, "P295": -0.01, "H296": -0.04, "mean of all atoms": 0.04}, "gap_eV": {"r²SCAN+rVV10": 1.42, "HSE06-D3(BJ)": 1.85}, "dipole_e_Å": 0.44}]}, "structures": {"about": "Positions in Å of the reacting groups and the atoms that hold them, with the vacuum along +z. The slab is periodic in its plane, so two bonded atoms may be printed a cell apart. The minima and saddles are r²SCAN+rVV10's.", "the path's start": "Si23 7.71 10.51 14.08; Si24 11.47 10.68 13.50; Si27 7.75 13.05 13.60; Si28 11.46 13.19 13.53; Si54 5.86 9.89 12.61; Si55 9.44 9.86 12.51; Si56 13.49 9.86 12.53; P295 11.19 9.89 15.62; H296 9.86 10.12 16.03; H297 11.98 10.38 16.67; H298 11.32 8.49 15.79", "the saddle": "Si23 7.74 10.53 14.01; Si24 11.47 10.67 13.56; Si27 7.76 13.07 13.59; Si28 11.46 13.18 13.53; Si54 5.85 9.88 12.61; Si55 9.48 9.88 12.47; Si56 13.49 9.85 12.57; P295 10.78 10.03 15.61; H296 9.25 10.21 15.47; H297 11.32 10.63 16.76; H298 10.93 8.65 15.89", "the path's end": "Si23 7.71 10.63 13.74; Si24 11.51 10.63 13.75; Si27 7.75 13.13 13.57; Si28 11.47 13.13 13.56; Si54 5.77 9.88 12.56; Si55 9.61 9.85 12.52; Si56 13.45 9.88 12.56; P295 11.27 9.97 15.91; H296 7.72 10.14 15.15; H297 12.63 10.21 16.27; H298 11.50 8.59 15.63"}, "run_times": ["relaxations with the learned potential PET-MAD and D3(BJ) (294 atoms): 71 s on 8 vCPUs (AMD EPYC).", "r²SCAN+rVV10 relaxation in our DFT code, with the learned potential PET-MAD choosing the steps, 7 runs (294 to 298 atoms): 147 to 1,146 s each on 16 vCPUs (AMD EPYC, Intel Xeon).", "a run of our DFT code that needed more memory, 12 runs (294 to 298 atoms): 165 to 894 s each on 16 vCPUs (AMD EPYC, Intel Xeon).", "r²SCAN+rVV10 single point in our DFT code, with a search for lower electronic states, 10 runs (294 to 298 atoms): 194 to 699 s each on 32 vCPUs (AMD EPYC).", "search for the step's paths with the learned potential PET-MAD and D3(BJ) (298 atoms): 3,004 s on 16 vCPUs (AMD EPYC).", "r²SCAN+rVV10 relaxation of a molecule in our DFT code, with the learned potential PET-MAD choosing the steps, 2 runs (4 atoms): 12 to 22 s each on 8 vCPUs (AMD EPYC).", "r²SCAN+rVV10 single point of a molecule in our DFT code, with a search for lower electronic states (4 atoms): 16 s on 8 vCPUs (AMD EPYC).", "r²SCAN+rVV10 search for saddles and their ends in our DFT code, with the learned potential PET-MAD choosing the steps (298 atoms): 8,446 s on 16 vCPUs (AMD EPYC).", "rev-vdW-DF2 single point of a molecule in our DFT code, with a search for lower electronic states (4 atoms): 9 s on 8 vCPUs (AMD EPYC).", "RPBE single point of a molecule in our DFT code, with a search for lower electronic states (4 atoms): 6 s on 8 vCPUs (AMD EPYC).", "HSE06-D3(BJ) single point of a molecule in our DFT code, with a search for lower electronic states (4 atoms): 10 s on 8 vCPUs (AMD EPYC).", "rev-vdW-DF2 single point in our DFT code, with a search for lower electronic states (294 atoms): 193 s on 32 vCPUs (AMD EPYC).", "RPBE single point in our DFT code, with a search for lower electronic states (294 atoms): 296 s on 16 vCPUs (AMD EPYC).", "HSE06-D3(BJ) single point in our DFT code, with a search for lower electronic states (294 atoms): 47 s on one H200.", "rev-vdW-DF2 single points on 3 structures in our DFT code, with a search for lower electronic states (298 atoms): 447 s on 32 vCPUs (AMD EPYC).", "RPBE single points on 3 structures in our DFT code, with a search for lower electronic states (298 atoms): 766 s on 16 vCPUs (Intel Xeon).", "HSE06-D3(BJ) single points on 3 structures in our DFT code, with a search for lower electronic states (298 atoms): 140 s on one H200.", "r²SCAN+rVV10 force constants by finite differences in our DFT code, 4 runs (294 to 298 atoms): 2,790 to 4,461 s each on 16 vCPUs (AMD EPYC, Intel Xeon).", "r²SCAN+rVV10 force constants by finite differences in our DFT code (4 atoms): 36 s on 8 vCPUs (AMD EPYC)."]}